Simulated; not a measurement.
{"material": "amorphous Sn₂Ta₂O₉ on GaN", "family": "amorphous insulators on GaN and silicon carbide", "design": {"channel": "GaN", "host": "Ta", "guest": "Sn", "share": 0.5, "nitrogen": 0}, "what": "one cell of amorphous Sn₂Ta₂O₉", "formula": "Sn16Ta16O72", "method": "Quenched from the melt with the learned potential PET-MAD, which also gave the vibrations, and relaxed with its cell in r²SCAN (our DFT code). The gap with vibrations is from one snapshot, so its difference from the gap at rest is noisy. A gap is at Γ. It passes over one filled level for every 20 anions, and up to as many empty ones that are spread over fewer than ten atoms. The optical permittivity is from r²SCAN in VASP.", "check_against_measurements": {"summary": "Barriers for holes were compared with 18 photoemission values from three groups, mostly of simple oxides on GaN. A change of insulator within one group's values was 0.63 eV off, against 1.03 eV for predicting no change, but among the metal oxides alone it was hardly better than predicting no change. Barriers for electrons failed the same check (1.6 eV off, no better than no change), and oxynitrides, the interface's own dipole and the other properties are unchecked.", "properties": {"barrier for holes": {"bar": "missed, with an error in a change of 0.63 eV, where 0.5 was allowed and predicting no change gives 1.03", "least_change_taken_as_resolved": "0.65 eV"}}, "failed": {"barrier for electrons": "an error in a change of 1.63 eV, against a bar of 0.50 and 1.60 for predicting no change"}}, "known_limit": "Against 12 measured cases on GaN and SiC, ten of this method's conduction edges were within about 0.8 eV, as often high as low. MgO's was about 3 eV too low, and that of an oxide of Al and Ti 1.5 eV too high. So a change in the barrier for electrons between insulators was no better than predicting none.", "caveats": ["By our own rule, a cell is partly crystallised if its cations' strongest Bragg peak is over half a perfect crystal's. Glassy ones have 0.15 to 0.4 of it, and some lie between.", "The hybrid's gaps of these glasses can miss those of real films by about 2 eV either way. Silica's is 9.9 eV against a measured 8.9 (Afanas'ev and Stesmans, 2000), and MgO's barriers on GaN are 2.3 eV for holes and 0.1 for electrons, against a measured 1.2 and 2.8 (Supardan and colleagues, 2019)."], "quench_ps": 14.4, "partly_crystallised": false, "density_g_cm3": 6.374, "optical_permittivity_zz": 3.702, "gap_ev": {"r2scan": 2.867, "hse06": 3.903, "dielectric_dependent_pbe0": 4.844, "dielectric_dependent_pbe0_with_vibrations": 4.445}, "cations": {"Sn": {"anions_around": 5.625, "median_bond_angstrom": 2.05}, "Ta": {"anions_around": 5.5, "median_bond_angstrom": 1.952}}, "largest_force_left_ev_angstrom": 0.071, "structure_from_learned_potential": {"lattice_angstrom": [[11.656, 0.0, 0.0], [0.0, 11.656, 0.0], [0.0, 0.0, 11.656]], "sites_fractional": [["O", 0.7011, 0.6204, 0.5415], ["O", 0.7732, 0.8425, 0.6092], ["Ta", 0.3456, 0.1656, 0.7796], ["O", 0.2517, 0.0453, 0.4293], ["Sn", 0.1621, 0.1476, 0.0382], ["O", 0.8177, 0.276, 0.1242], ["O", 0.2342, 0.5243, 0.3795], ["O", 0.1898, 0.7183, 0.4922], ["O", 0.5353, 0.1705, 0.4913], ["O", 0.428, 0.8946, 0.3696], ["O", 0.5878, 0.2202, 0.1589], ["O", 0.3338, 0.4035, 0.2042], ["Ta", 0.9664, 0.5162, 0.6514], ["O", 0.8744, 0.2909, 0.7057], ["O", 0.4884, 0.0251, 0.983], ["Ta", 0.5376, 0.1747, 0.0043], ["Sn", 0.7256, 0.2542, 0.781], ["O", 0.1624, 0.4848, 0.5689], ["Ta", 0.8183, 0.0732, 0.396], ["O", 0.5285, 0.6648, 0.1871], ["Ta", 0.9048, 0.5668, 0.2367], ["O", 0.2726, 0.6357, 0.6976], ["Sn", 0.4004, 0.6357, 0.8301], ["Sn", 0.2545, 0.8737, 0.4145], ["O", 0.5928, 0.8927, 0.7621], ["Ta", 0.5252, 0.0301, 0.4037], ["O", 0.811, 0.4598, 0.3019], ["O", 0.9093, 0.827, 0.9186], ["O", 0.8308, 0.9938, 0.7905], ["O", 0.6608, 0.8876, 0.0235], ["O", 0.3088, 0.4872, 0.8599], ["O", 0.1951, 0.3211, 0.999], ["O", 0.6479, 0.1275, 0.7081], ["Sn", 0.797, 0.7913, 0.0396], ["O", 0.6802, 0.2017, 0.9374], ["O", 0.0202, 0.664, 0.6539], ["Ta", 0.4363, 0.2741, 0.2489], ["Sn", 0.7057, 0.3325, 0.2436], ["O", 0.5972, 0.4109, 0.5601], ["O", 0.3931, 0.2648, 0.6497], ["O", 0.39, 0.811, 0.8044], ["Sn", 0.1617, 0.7672, 0.6596], ["Sn", 0.4383, 0.879, 0.6519], ["O", 0.3605, 0.3047, 0.4011], ["Sn", 0.7694, 0.7568, 0.4638], ["O", 0.8214, 0.5353, 0.7052], ["O", 0.5381, 0.6066, 0.7347], ["Sn", 0.5304, 0.8654, 0.9216], ["O", 0.0536, 0.229, 0.1585], ["O", 0.9713, 0.0914, 0.3528], ["O", 0.1991, 0.2658, 0.7366], ["O", 0.4229, 0.7346, 0.5431], ["Ta", 0.3262, 0.5991, 0.5096], ["Ta", 0.3183, 0.4183, 0.0423], ["O", 0.5552, 0.3492, 0.3317], ["O", 0.2552, 0.1109, 0.901], ["O", 0.641, 0.786, 0.3623], ["O", 0.0998, 0.8591, 0.7838], ["O", 0.8851, 0.8915, 0.149], ["Ta", 0.4706, 0.3145, 0.5179], ["O", 0.4464, 0.5724, 0.407], ["O", 0.9607, 0.4431, 0.5051], ["O", 0.049, 0.6882, 0.209], ["Ta", 0.9555, 0.3236, 0.0756], ["Sn", 0.0259, 0.2485, 0.7693], ["O", 0.3072, 0.7351, 0.2991], ["O", 0.1126, 0.9075, 0.3178], ["O", 0.0586, 0.4321, 0.7592], ["O", 0.6969, 0.6556, 0.9759], ["O", 0.4002, 0.0339, 0.722], ["Ta", 0.5859, 0.5818, 0.0651], ["O", 0.7713, 0.2204, 0.3551], ["Sn", 0.2004, 0.614, 0.2345], ["Sn", 0.9661, 0.8295, 0.2796], ["O", 0.8111, 0.6689, 0.1626], ["Sn", 0.1362, 0.1055, 0.3223], ["O", 0.4729, 0.705, 0.9702], ["Sn", 0.2413, 0.4336, 0.7127], ["O", 0.375, 0.4683, 0.5979], ["O", 0.6551, 0.4562, 0.1315], ["O", 0.6652, 0.0214, 0.3365], ["Ta", 0.7189, 0.9786, 0.6791], ["O", 0.0465, 0.0277, 0.9833], ["O", 0.2675, 0.8921, 0.5975], ["Ta", 0.9888, 0.954, 0.8532], ["O", 0.4389, 0.1181, 0.2929], ["O", 0.9712, 0.2652, 0.9287], ["O", 0.4664, 0.4862, 0.9986], ["O", 0.0541, 0.4802, 0.2839], ["O", 0.6574, 0.4046, 0.7798], ["O", 0.4037, 0.26, 0.0752], ["O", 0.2327, 0.0987, 0.1824], ["Sn", 0.4886, 0.7256, 0.3408], ["O", 0.1254, 0.267, 0.4011], ["O", 0.8558, 0.8991, 0.3946], ["Ta", 0.1033, 0.4191, 0.4231], ["O", 0.5575, 0.9534, 0.552], ["O", 0.0323, 0.0837, 0.7539], ["O", 0.9481, 0.4833, 0.0947], ["O", 0.4599, 0.2348, 0.8683], ["O", 0.7958, 0.0668, 0.5512], ["O", 0.2393, 0.5575, 0.0815], ["Ta", 0.6543, 0.5231, 0.6623], ["O", 0.9034, 0.6823, 0.3742]]}, "structure_after_r2scan": {"lattice_angstrom": [[11.43, -0.153, -0.038], [-0.153, 11.353, -0.337], [-0.038, -0.337, 11.95]], "sites_fractional": [["O", 0.7051, 0.6189, 0.5338], ["O", 0.8008, 0.8437, 0.6041], ["Ta", 0.3403, 0.1652, 0.7705], ["O", 0.2586, 0.0434, 0.4341], ["Sn", 0.1704, 0.1468, 0.0284], ["O", 0.7845, 0.2543, 0.1515], ["O", 0.2164, 0.5093, 0.3967], ["O", 0.1827, 0.7198, 0.4957], ["O", 0.5053, 0.1677, 0.4925], ["O", 0.4246, 0.8876, 0.3562], ["O", 0.545, 0.2477, 0.1481], ["O", 0.3029, 0.4149, 0.1899], ["Ta", 0.9736, 0.4975, 0.6639], ["O", 0.9132, 0.3174, 0.7106], ["O", 0.5038, 0.0356, 0.9663], ["Ta", 0.5212, 0.1971, 0.991], ["Sn", 0.7561, 0.2843, 0.7978], ["O", 0.1394, 0.4442, 0.5837], ["Ta", 0.8181, 0.0761, 0.3911], ["O", 0.5085, 0.6793, 0.1734], ["Ta", 0.9071, 0.5586, 0.2566], ["O", 0.2851, 0.6433, 0.6818], ["Sn", 0.4083, 0.6427, 0.811], ["Sn", 0.2557, 0.8663, 0.4216], ["O", 0.6194, 0.9028, 0.7501], ["Ta", 0.5223, 0.0269, 0.3984], ["O", 0.7947, 0.464, 0.3169], ["O", 0.9263, 0.8156, 0.9259], ["O", 0.8769, 0.9905, 0.7848], ["O", 0.6857, 0.8906, 0.0057], ["O", 0.3234, 0.4892, 0.8443], ["O", 0.1712, 0.3238, 0.9583], ["O", 0.6974, 0.1386, 0.7242], ["Sn", 0.8107, 0.7852, 0.0471], ["O", 0.664, 0.2417, 0.9394], ["O", 0.0319, 0.6529, 0.6679], ["Ta", 0.3896, 0.2529, 0.2384], ["Sn", 0.678, 0.3353, 0.2636], ["O", 0.594, 0.4023, 0.5477], ["O", 0.3754, 0.2805, 0.6456], ["O", 0.4106, 0.8228, 0.7955], ["Sn", 0.165, 0.7693, 0.6607], ["Sn", 0.4563, 0.8871, 0.6444], ["O", 0.3264, 0.2939, 0.388], ["Sn", 0.7774, 0.7551, 0.4611], ["O", 0.8242, 0.5403, 0.7018], ["O", 0.5436, 0.6149, 0.7139], ["Sn", 0.5528, 0.8728, 0.9052], ["O", 0.0348, 0.2257, 0.1122], ["O", 0.9627, 0.0894, 0.3189], ["O", 0.1875, 0.2468, 0.7328], ["O", 0.4312, 0.7454, 0.5261], ["Ta", 0.3277, 0.6054, 0.4969], ["Ta", 0.3049, 0.421, 0.0197], ["O", 0.5209, 0.337, 0.3372], ["O", 0.2686, 0.099, 0.8918], ["O", 0.6517, 0.766, 0.3522], ["O", 0.1143, 0.8811, 0.7801], ["O", 0.9057, 0.8989, 0.1446], ["Ta", 0.4527, 0.3217, 0.4983], ["O", 0.4519, 0.5607, 0.4022], ["O", 0.9424, 0.4496, 0.5067], ["O", 0.0631, 0.6667, 0.224], ["Ta", 0.9083, 0.3116, 0.077], ["Sn", 0.0432, 0.2848, 0.8246], ["O", 0.3051, 0.7017, 0.3225], ["O", 0.1179, 0.9042, 0.3192], ["O", 0.0856, 0.4538, 0.7844], ["O", 0.7139, 0.6395, 0.9977], ["O", 0.4282, 0.0492, 0.7101], ["Ta", 0.5811, 0.5799, 0.0695], ["O", 0.7551, 0.2251, 0.3704], ["Sn", 0.2055, 0.5687, 0.2361], ["Sn", 0.9676, 0.8185, 0.2714], ["O", 0.8374, 0.6841, 0.1838], ["Sn", 0.136, 0.0945, 0.3325], ["O", 0.4945, 0.7022, 0.9489], ["Sn", 0.2552, 0.4129, 0.7004], ["O", 0.3677, 0.4702, 0.5754], ["O", 0.6415, 0.4698, 0.1576], ["O", 0.6645, 0.0152, 0.3306], ["Ta", 0.7579, 0.9863, 0.6806], ["O", 0.1049, 0.979, 0.016], ["O", 0.2766, 0.8972, 0.6018], ["Ta", 0.0127, 0.9467, 0.8848], ["O", 0.4404, 0.107, 0.281], ["O", 0.8888, 0.3099, 0.9195], ["O", 0.466, 0.4662, 0.0055], ["O", 0.0436, 0.452, 0.2851], ["O", 0.6565, 0.4122, 0.7682], ["O", 0.3527, 0.2489, 0.0641], ["O", 0.228, 0.1521, 0.2019], ["Sn", 0.4912, 0.7167, 0.3366], ["O", 0.0958, 0.2445, 0.4244], ["O", 0.8565, 0.8968, 0.383], ["Ta", 0.081, 0.4024, 0.4331], ["O", 0.5685, 0.9524, 0.5354], ["O", 0.0352, 0.1276, 0.8887], ["O", 0.9199, 0.4719, 0.1089], ["O", 0.4393, 0.2609, 0.8652], ["O", 0.8175, 0.0687, 0.5452], ["O", 0.2334, 0.5606, 0.0669], ["Ta", 0.6596, 0.5224, 0.648], ["O", 0.9184, 0.6786, 0.3876]]}, "run_times": ["r²SCAN and HSE06 on the channel's crystal in our DFT code (4 atoms): 11 s on 16 vCPUs (Intel Xeon).", "melt, quench and vibrations of the glass with PET-MAD, 6 runs (104 atoms): 1,680 to 3,561 s each on 4 vCPUs (AMD EPYC).", "r²SCAN relaxation of the glass in our DFT code, 6 runs (104 atoms): 320 to 1,345 s each on 16 vCPUs (Intel Xeon).", "levels of the glass in our DFT code, once with HSE06 and twice with dielectric-dependent PBE0, 6 runs (104 atoms): 347 to 1,735 s each on 16 vCPUs (Intel Xeon).", "melt and quench of the insulator on the channel with PET-MAD, 10 runs (281 atoms): 1,075 to 1,643 s each on 16 vCPUs (AMD EPYC).", "r²SCAN relaxation of the stack in our DFT code, 10 runs (371 atoms): 473 to 1,008 s each on 16 vCPUs (Intel Xeon)."]}